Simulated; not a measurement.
{"formula": "HfS2", "space_group": "Fd-3m", "property": "phonon spectrum", "method": {"name": "harmonic phonons by finite displacements in r²SCAN", "program": "The DFT code for the forces and phonopy 4.13 for the interpolation, with our own scripts for the force constants and sums", "known_error": "In our tests of r²SCAN on insulators without moments, the highest optical frequency at Γ, without any longitudinal shift, was typically 1.3% from the measured one (91 crystals) and the entropy at 298 K 1.2% (62), with nine in ten within about 6 and 4%, but one soft polar mode was 30% too low."}, "notes": ["The force constants are from frozen waves at 3 distinct wavevectors, on a superlattice that is at least 14 Å across.", "The LO–TO splitting is from Born charges and ε∞ found by perturbation theory with r²SCAN.", "The sums over the modes are given whether or not the crystal survives to each temperature, and leave out anharmonicity and thermal expansion.", "An instability between the calculated wavevectors could be missed, as could a weak one to a uniform strain.", "The Debye temperature is that of a Debye spectrum with the same mean frequency, and can lie far from the usual one, which rests on the sound waves.", "The dispersion's lines are in the reciprocal axes of the conventional cell, and run from Γ up to the wave that doubles the primitive cell. A point with * is interpolated, which is least sure for the lowest branches, and can make a real mode imaginary. At ζ = 0 the longitudinal modes have their shift for that direction.", "The values leave out spin–orbit coupling."], "structure": {"origin_choice": 2, "cell": {"a": 10.359}, "sites": [["Hf", "16c", 0, 0, 0], ["S", "32e", 0.246, 0.246, 0.246]], "relaxed_in": "r²SCAN", "starting_structure": "a calculated one from the Alexandria database"}, "values": {"has_imaginary_modes": false, "highest_frequency_cm-1": 336, "optical_frequencies_at_gamma_cm-1": [52, 52, 52, 85, 85, 104, 104, 104, 177, 177, 177, 184, 201, 201, 201, 241, 241, 241, 262, 262, 279, 279, 279, 279, 279, 303, 303, 303, 318, 335, 335, 335, 335], "frequencies_at_zone_boundary_cm-1": {"L": [33, 33, 48, 76, 76, 78, 78, 83, 109, 109, 134, 166, 178, 178, 199, 233, 233, 236, 236, 241, 261, 261, 270, 270, 279, 289, 289, 297, 297, 306, 316, 319, 326, 329, 329, 329], "X": [40, 40, 71, 71, 77, 77, 88, 88, 103, 103, 153, 153, 180, 180, 232, 232, 237, 237, 237, 237, 262, 262, 268, 268, 290, 290, 298, 298, 303, 303, 314, 314, 322, 322, 324, 324]}, "dispersion_cm-1": {"(ζ, 0, 0)": {"ζ = 0": [0, 0, 0, 52, 52, 52, 85, 85, 104, 104, 136, 177, 177, 184, 201, 201, 201, 241, 241, 241, 262, 262, 277, 279, 279, 279, 279, 279, 303, 303, 318, 318, 335, 335, 335, 335], "ζ = 1/2*": [36, 36, 58, 58, 61, 61, 80, 88, 106, 106, 140, 173, 181, 181, 211, 213, 213, 240, 242, 242, 260, 261, 266, 278, 282, 282, 287, 291, 300, 300, 315, 317, 330, 330, 331, 335], "ζ = 1": [40, 40, 71, 71, 77, 77, 88, 88, 103, 103, 153, 153, 180, 180, 232, 232, 237, 237, 237, 237, 262, 262, 268, 268, 290, 290, 298, 298, 303, 303, 314, 314, 322, 322, 324, 324]}, "(ζ, ζ, 0)": {"ζ = 0": [0, 0, 0, 52, 52, 52, 85, 85, 104, 104, 136, 177, 177, 184, 201, 201, 201, 241, 241, 241, 262, 262, 277, 279, 279, 279, 279, 279, 303, 303, 318, 318, 335, 335, 335, 335], "ζ = 1/2*": [38, 56, 56, 59, 59, 75, 84, 85, 108, 112, 139, 165, 181, 204, 209, 214, 218, 234, 241, 243, 261, 263, 267, 271, 279, 289, 291, 295, 300, 301, 316, 317, 324, 327, 331, 333], "ζ = 1": [40, 40, 71, 71, 77, 77, 88, 88, 103, 103, 153, 153, 180, 180, 232, 232, 237, 237, 237, 237, 262, 262, 268, 268, 290, 290, 298, 298, 303, 303, 314, 314, 322, 322, 324, 324]}, "(ζ, ζ, ζ)": {"ζ = 0": [0, 0, 0, 52, 52, 52, 85, 85, 104, 104, 136, 177, 177, 184, 201, 201, 201, 241, 241, 241, 262, 262, 277, 279, 279, 279, 279, 279, 303, 303, 318, 318, 335, 335, 335, 335], "ζ = 1/4*": [28, 28, 50, 56, 60, 60, 84, 84, 107, 107, 136, 176, 178, 178, 200, 212, 212, 241, 241, 241, 262, 262, 272, 272, 276, 286, 286, 292, 300, 300, 316, 319, 332, 333, 333, 333], "ζ = 1/2": [33, 33, 48, 76, 76, 78, 78, 83, 109, 109, 134, 166, 178, 178, 199, 233, 233, 236, 236, 241, 261, 261, 270, 270, 279, 289, 289, 297, 297, 306, 316, 319, 326, 329, 329, 329]}}, "density_of_states": {"bin_width_cm-1": 20, "percent_of_modes": [0, 2, 7, 8, 5, 6, 1, 2, 3, 4, 5, 7, 5, 12, 12, 10, 11]}, "mean_frequency_cm-1": 210, "mean_frequency_by_element_cm-1": {"Hf": 110, "S": 259}, "debye_temperature_of_the_mean_frequency_K": 402, "widest_gap_cm-1": 21, "branch_groups": [{"branches": 8, "range_cm-1": [0, 91], "kinetic_energy_percent": {"Hf": 86, "S": 14}}, {"branches": 2, "range_cm-1": [103, 113], "kinetic_energy_percent": {"Hf": 88, "S": 12}}, {"branches": 10, "range_cm-1": [134, 243], "kinetic_energy_percent": {"S": 76, "Hf": 24}}, {"branches": 16, "range_cm-1": [258, 336], "kinetic_energy_percent": {"S": 94}}], "zero_point_energy_meV_per_atom": 39.0, "vibrational_free_energy_meV_per_atom": {"50 K": 38, "100 K": 35, "200 K": 18, "298 K": -8, "600 K": -130, "1000 K": -351}, "vibrational_entropy_J_per_K_mol_atoms": {"50 K": 3.6, "100 K": 9.8, "200 K": 21.4, "298 K": 30.0, "600 K": 46.5, "1000 K": 59.1}, "isochoric_heat_capacity_J_per_K_mol_atoms": {"50 K": 5.8, "100 K": 12.7, "200 K": 20.2, "298 K": 22.6, "600 K": 24.3, "1000 K": 24.7}, "isochoric_specific_heat_at_298_K_J_per_g_K": 0.279, "mean_on_site_force_constant_N_per_m": {"Hf": 182, "S": 135}, "rms_displacement_along_one_axis_at_298_K_Å": {"Hf": 0.092, "S": 0.088}, "rms_displacement_along_one_axis_at_0_K_Å": {"Hf": 0.035, "S": 0.049}}, "measured": ["Measured on HfS2 (1T, P-3m1): highest zone-centre phonon 340.2 cm⁻¹ (300 K, Raman scattering).", "Measured on HfS2 (P-3m1): highest zone-centre phonon 338 cm⁻¹ (Raman at room temperature)."], "ground_state": {"method": "r²SCAN", "program": "dft", "energy_above_hull_meV_per_atom": 9, "magnetic_order": "none"}, "notes_on_the_results": {"notes": ["The optical frequencies at Γ are without the shift of the longitudinal modes, which takes none above the highest.", "The zone's boundary is listed only where a wave doubles the cell. The softest mode there has 81% of its kinetic energy on Hf and 19% on S, and moves the atoms mostly across the wavevector.", "The remaining notes are on the crystal's structure and ground state.", "The crystal lies 9 meV per atom above another structure of this formula, one from the Materials Project in space group P-3m1.", "At its size, the gap in r²SCAN is typically 20 to 40% too narrow, by our tests, and can be under half the real one."]}, "run_times": {"this_property": ["r²SCAN single point (12 atoms, 6×6×6 k-mesh): 15 s on 4 vCPUs (AMD EPYC).", "r²SCAN single point, 12 runs: from 20 s (12 atoms, 6×6×6 k-mesh) to 67 s (24 atoms, 108 k-points) on 16 vCPUs (AMD EPYC), summing to 9.3 min.", "r²SCAN DFPT permittivity and Born charges with their ground state (12 atoms, 5×5×5 k-mesh, further k-points of its own for the field's response): 22 s on 16 vCPUs (AMD EPYC).", "phonopy, phonon spectrum and thermal properties from given force constants (12 atoms): 3 s on 4 vCPUs (Intel Xeon).", "phonopy, phonon density of states from given force constants (12 atoms): 2 s on 4 vCPUs (Intel Xeon).", "phonopy, phonon dispersion from given force constants (12 atoms): 1 s on 4 vCPUs (Intel Xeon).", "Together these used 2.6 vCPU-hours."]}}